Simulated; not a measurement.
{"formula": "K2TlAsF6", "space_group": "P1", "property": "electric field gradients and quadrupole couplings", "method": {"name": "r²SCAN", "program": "dft", "known_error": "In our tests on 74 crystals, 83 quadrupole couplings of various elements lay typically 10% from the measured ones, and within 25% four times in five, though small ones can be far off."}, "notes": ["The gradients are for atoms at rest. Vzz is the tensor's principal value of largest size. A coupling is the size of eQVzz/h, for the isotope's tabulated quadrupole moment Q (Stone, IAEA, INDC(NDS)-0833, 2021). A site's number counts its element's sites in the structure's order.", "Spin–orbit coupling is left out, which can move the gradients at and beside Tl. In our tests it moved some heavy elements' by next to nothing, and Bi's in Bi₂Se₃ by over half.", "We haven't compared a gradient at Tl with measurement, so the known error doesn't cover it.", "The remaining notes are on the crystal's structure and ground state.", "Without spin–orbit coupling, the gap in r²SCAN of a halide of Tl or Pb is typically about 10% too narrow.", "With spin–orbit coupling a gap in r²SCAN is usually too narrow, so it needn't be nearer the real one than the gap without."], "caution": "The crystal's structure or ground state is in some doubt; see the notes after the results.", "values": {"sites": {"K1": {"Vzz_1e21_V_per_m2": -2.05, "asymmetry": 0.35, "isotope": "39K", "quadrupole_coupling_size_MHz": 2.99, "highest_NQR_line_MHz": 1.53}, "K2": {"Vzz_1e21_V_per_m2": -2.44, "asymmetry": 0.2, "isotope": "39K", "quadrupole_coupling_size_MHz": 3.56, "highest_NQR_line_MHz": 1.79}, "Tl": {"Vzz_1e21_V_per_m2": -30.8, "asymmetry": 0.16}, "As": {"Vzz_1e21_V_per_m2": -18.6, "asymmetry": 0.02, "Vzz_axis": "towards a neighbouring F", "isotope": "75As", "quadrupole_coupling_size_MHz": 140, "highest_NQR_line_MHz": 70.0}, "F1": {"Vzz_1e21_V_per_m2": 8.49, "asymmetry": 0.1}, "F2": {"Vzz_1e21_V_per_m2": 8.88, "asymmetry": 0.04}, "F3": {"Vzz_1e21_V_per_m2": 10.6, "asymmetry": 0.15}, "F4": {"Vzz_1e21_V_per_m2": 10.5, "asymmetry": 0.05}, "F5": {"Vzz_1e21_V_per_m2": 17.8, "asymmetry": 0.06}, "F6": {"Vzz_1e21_V_per_m2": 4.71, "asymmetry": 0.14}}}, "structure": {"cell": {"a": 6.003, "b": 6.245, "c": 6.24, "alpha": 66.31, "beta": 89.42, "gamma": 64.98}, "sites": [["K", "1a", 0, 0, 0], ["K", "1a", 0.4433, 0.0232, 0.4697], ["Tl", "1a", 0.7383, 0.5326, 0.2168], ["As", "1a", 0.2048, 0.5211, 0.7158], ["F", "1a", 0.0808, 0.3168, 0.611], ["F", "1a", 0.1646, 0.3205, 0.0437], ["F", "1a", 0.3232, 0.6367, 0.4169], ["F", "1a", 0.3884, 0.6483, 0.8454], ["F", "1a", 0.4962, 0.2329, 0.7989], ["F", "1a", 0.8124, 0.1068, 0.3416]], "relaxed_in": "r²SCAN", "starting_structure": "a calculated one from the Alexandria database"}, "ground_state": {"method": "r²SCAN", "program": "dft", "energy_above_hull_meV_per_atom": 63, "magnetic_order": "none"}, "notes_on_the_results": {"notes": ["By Löwdin's projections, As's p orbital along the axis of Vzz holds 0.71 electrons, and the two across it 0.52 each on average. These counts move charge from anions to cations, so they compare only between sites with like neighbours, and to about 0.03 electron. In our tests an imbalance of under 0.2 electron followed the gradient poorly.", "The remaining notes are on the crystal's structure and ground state.", "The crystal's relaxation moved far from the starting structure."]}, "run_times": {"this_property": ["r²SCAN single point with electric field gradients (10 atoms, 6×6×6 k-mesh): 10 s on 16 vCPUs (AMD EPYC).", "r²SCAN single point (10 atoms, 6×6×6 k-mesh): 19 s on 16 vCPUs (Intel Xeon).", "Together these used 7.7 vCPU-minutes."]}}